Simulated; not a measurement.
{"formula": "AgGa6Al2", "space_group": "P-6m2", "property": "Bader charges", "method": {"name": "r²SCAN, with Bader's analysis of the density", "program": "our DFT code", "known_error": "In our tests on over 100 crystals, our DFT code's and VASP's mean charges of an element differed by 0.01 e in the median, and by about 0.3 e at most, in perchlorates, where our DFT code's match a calculation with all the electrons."}, "notes": ["Sites are numbered by element in the order of the structure's list, and are given only where an element's atoms differ by 0.05 e or more.", "A Bader charge is not an oxidation state: in a salt it's usually smaller, and in an alloy it also counts how the atoms share the space.", "Our own script averages the atoms' charges, and gives any maximum of the density on a bond between two like atoms of a non-metal or metalloid to those atoms.", "Electrons between the atoms, as in an electride, count as an atom's unless the density has a maximum there."], "values": {"mean_charges_e": {"Ag": -0.12, "Ga": -0.11, "Al": 0.39}, "charges_of_unlike_sites_e": {"Ga1": -0.16, "Ga2": -0.22, "Ga3": 0.05}, "mean_basin_volumes_Å3": {"Ag": 17.8, "Ga": 17.9, "Al": 15.1}}, "structure": {"cell": {"a": 2.893, "c": 21.469}, "sites": [["Ag", "1a", 0, 0, 0], ["Ga", "2g", 0, 0, 0.2232], ["Ga", "2g", 0, 0, 0.4388], ["Ga", "2h", "1/3", "2/3", 0.1105], ["Al", "2h", "1/3", "2/3", 0.3325]], "relaxed_in": "r²SCAN", "starting_structure": "a calculated one from the Alexandria database"}, "ground_state": {"method": "r²SCAN", "program": "our DFT code", "energy_above_hull_meV_per_atom": 124, "magnetic_order": "none"}, "run_times": {"this_property": ["Our DFT code, r²SCAN single point with Bader charges (9 atoms, 867 k-points): 23 s on 4 vCPUs (AMD EPYC)."]}}